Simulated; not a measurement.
{"material": "Ta on BeTe(001)", "family": "semiconductors under one contact", "design": {"semiconductor": "BeTe", "face": "(001)", "contact": "Ta"}, "name": "Ta on BeTe(001)", "semiconductor": "BeTe", "semiconductor_face": "(001)", "contact": "Ta", "contact_structure": "bcc", "contact_space_group": "Im-3m", "spin": "none, so any magnetic order is left out", "terminating_element": null, "segregated_element": null, "method": "Periodic cells of alternating semiconductor and contact, each with two interfaces and its own orientation of the contact, which takes the strain. The learned potential PET-MAD chose each cell's endings and arrangement. Our DFT code then relaxed all but the semiconductor's middle in r²SCAN (PAW, 480 eV). A barrier joins r²SCAN's Fermi level to the bulk's HSE06 band edges through the electrostatic potential in that middle, with spin–orbit coupling in the valence edge. It and the interface energy are means of the cell's two interfaces. The interface energy is against the bulk semiconductor and the strained contact, whose strain energy is the learned potential's, at the chemical potentials given, which are in the middle of any range that is left free, and against the pure element for any added atoms. That with no reservoir has each cell at the potentials that favour it least, of those that the two crystals allow. A relaxation has settled once its forces are under 0.12 eV/Å and the next step promises under 0.03 eV, or once they are under 0.35 eV/Å and two steps have gained under 0.03 eV.", "check_against_measurements": {"summary": "The calculated electron barriers were compared with 84 published values, for cleanly laid metals and a few silicides on 16 semiconductors, and their difference between two semiconductors under one contact was 0.42 eV off (root mean square), or 0.38 eV without two partly finished cases. Diamond, SiC, GaN and ZnO were then set aside, as their barriers had been 0.6 to 1.2 eV off in separate checks of changing the contact, and on the other eleven it was 0.30 eV off, against 0.58 eV for predicting none, with barriers that were 0.16 eV too low on average, and nearly 0.4 eV on ZnS, ZnTe and CdTe. The difference between two contacts on one III–V crystal was worse than predicting none, and so was that between two nitrides or other such compounds on Si or Ge. On Ge, counting a later comparison, six of the seven contacts that were calculated under 0.35 eV measure 0.49 to 0.60. The ordered alloys, InAs, GaSb, AlSb, AlP, BP, BAs, BeTe, CdSe, the polar faces of CdS, compound contacts on any of these but Si and Ge, hole barriers, interface energies and the effect of changing the face are unchecked.", "properties": {"electron barrier": {"bar": "missed, with an error in a change of 0.42 eV, against a bar of 0.40 and 1.50 for predicting no change, once two partly finished cases are counted", "least_change_taken_as_resolved": "0.45 eV"}}, "failed": {"a barrier's change between two contacts on one III–V crystal": "an error in a change of 0.22 eV, against a bar of 0.40 and 0.17 for predicting no change", "a barrier's change between two nitrides or other such compounds on Si or Ge": "an error in a change of 0.36 eV, against a bar of 0.40 and 0.26 for predicting no change"}}, "notes": ["every interface is clean and at 0 K; the search lets the outer 3 to 4 Å of each crystal mix, which for a reactive metal can take up most or all of the contact, as that may be only 11 Å thick", "the search is short and can miss the lowest arrangement, and the barriers have no image lowering or band bending", "the k-mesh is shifted to leave out the zone's centre, so states at a band's very edge aren't sampled; a negative barrier means that the Fermi level lies in the band, and its size is rough", "VASP supplied the band edges' small steps from the k-mesh to the true extrema, and the spin–orbit shift"], "caution": "Some of these results are doubtful; see the notes after them.", "electron_barrier_eV": 2.22, "hole_barrier_eV": 0.19, "hse06_band_gap_eV": 2.41, "interface_energy_J_per_m2": 1.14, "interface_energy_with_no_reservoir_J_per_m2": 1.51, "values_are": "means over the cells", "cells_without_a_result": 0, "barrier_standard_error_eV": 0.16, "barrier_standard_error_is": "from the difference between a cell's two interfaces", "chemical_potentials_against_the_elements_eV": {"Be": -0.47, "Te": -0.47, "Ta": 0.0}, "cells": [{"contact_face": "(110)", "contact_strains_percent": [4.9, -1.1], "area_angstrom2": 48.1, "formula": "Be22Ta35Te28", "electron_barrier_eV": 2.31, "hole_barrier_eV": 0.09, "interface_energy_J_per_m2": 0.94, "rough_electron_barriers_at_the_semiconductors_upper_and_lower_faces_from_the_field_in_its_middle_eV": [2.38, 2.25], "k_mesh": [6, 4, 1], "largest_force_eV_per_angstrom": 0.112, "relaxation_settled": true, "thickest_mixed_layer_angstrom": 0.2, "contact_atoms": 35, "contact_atoms_over_3.6_angstrom_from_the_semiconductors": 20, "structure_from_the_learned_potential": {"lattice_angstrom": [[4.002, 4.002, 0.0], [-8.005, 4.002, 0.0], [-0.245, -2.325, 38.305]], "species": ["Ta", "Ta", "Ta", "Ta", "Ta", "Ta", "Te", "Ta", "Ta", "Ta", "Ta", "Ta", "Te", "Te", "Te", "Be", "Be", "Te", "Te", "Te", "Be", "Be", "Be", "Te", "Te", "Te", "Be", "Be", "Be", "Te", "Te", "Te", "Be", "Be", "Be", "Te", "Te", "Te", "Be", "Be", "Be", "Te", "Te", "Te", "Be", "Be", "Be", "Te", "Te", "Te", "Be", "Be", "Be", "Te", "Te", "Te", "Be", "Be", "Te", "Te", "Te", "Ta", "Ta", "Ta", "Ta", "Ta", "Ta", "Ta", "Ta", "Ta", "Ta", "Ta", "Ta", "Ta", "Ta", "Ta", "Ta", "Ta", "Ta", "Ta", "Ta", "Ta", "Ta", "Ta", "Ta"], "cartesian_positions_angstrom": [[-5.435, 4.835, -15.958], [-3.406, 6.716, -15.82], [-0.071, 2.054, -15.784], [-2.699, 3.405, -15.744], [-0.707, 5.378, -15.77], [1.926, 4.054, -15.745], [-5.028, 3.373, -13.674], [-2.766, 5.098, -13.573], [2.198, 2.287, -13.539], [0.167, 0.252, -13.509], [-0.298, 3.681, -13.453], [-2.277, 1.73, -13.441], [0.114, 1.926, -11.356], [-3.974, 6.275, -11.281], [-0.031, 5.422, -11.25], [-1.92, 5.946, -9.738], [2.049, 2.05, -9.699], [-2.031, 3.919, -8.525], [-5.952, 3.995, -8.468], [1.993, 4.077, -8.518], [-0.021, 4.004, -7.128], [3.963, 3.998, -7.086], [-3.927, 4.011, -7.045], [-4.0, 6.013, -5.646], [-0.002, 2.003, -5.668], [0.002, 5.993, -5.652], [-2.001, 2.001, -4.245], [-2.001, 6.004, -4.245], [2.001, 2.001, -4.245], [-2.001, 4.002, -2.83], [-6.004, 4.002, -2.83], [2.001, 4.002, -2.83], [0.0, 0.0, -1.415], [0.0, 4.002, -1.415], [-4.002, 4.002, -1.415], [0.0, 2.001, 0.0], [0.0, 6.004, 0.0], [-4.002, 6.004, 0.0], [-2.001, 6.004, 1.415], [2.001, 2.001, 1.415], [-2.001, 2.001, 1.415], [-6.004, 4.002, 2.83], [2.001, 4.002, 2.83], [-2.001, 4.002, 2.83], [0.0, 4.002, 4.245], [-4.002, 4.002, 4.245], [0.0, 0.0, 4.245], [0.033, 6.004, 5.651], [-4.017, 6.006, 5.638], [-0.017, 1.995, 5.655], [-1.996, 6.016, 7.038], [1.986, 1.986, 7.099], [-1.99, 2.014, 7.168], [-6.152, 4.004, 8.454], [-1.85, 4.051, 8.477], [1.896, 3.954, 8.532], [-4.001, 3.997, 9.343], [2.253, 3.773, 10.909], [-4.048, 2.327, 11.17], [-3.932, 6.012, 11.166], [-0.2, 1.799, 11.171], [1.754, 1.868, 13.251], [3.721, 3.846, 13.256], [1.129, 5.072, 13.301], [-1.803, 6.301, 13.317], [-3.751, 4.299, 13.325], [-1.019, 3.2, 13.42], [-5.994, 4.099, 15.539], [-4.003, 6.095, 15.558], [1.356, 3.437, 15.564], [-0.642, 1.453, 15.561], [-3.336, 2.728, 15.586], [-1.35, 4.765, 15.617], [-1.671, 6.426, 17.868], [1.008, 5.094, 17.902], [3.682, 3.776, 17.872], [-3.673, 4.422, 17.887], [-0.995, 3.089, 17.906], [1.687, 1.774, 17.872], [-1.323, 4.751, 20.196], [1.337, 3.427, 20.24], [-3.99, 6.107, 20.181], [-3.315, 2.755, 20.204], [-0.656, 1.412, 20.194], [-6.003, 4.131, 20.15]]}, "structure_relaxed_in_r2scan": {"lattice_angstrom": [[4.002, 4.002, 0.0], [-8.005, 4.002, 0.0], [-0.258, -2.326, 38.252]], "species": ["Ta", "Ta", "Ta", "Ta", "Ta", "Ta", "Te", "Ta", "Ta", "Ta", "Ta", "Ta", "Te", "Te", "Te", "Be", "Be", "Te", "Te", "Te", "Be", "Be", "Be", "Te", "Te", "Te", "Be", "Be", "Be", "Te", "Te", "Te", "Be", "Be", "Be", "Te", "Te", "Te", "Be", "Be", "Be", "Te", "Te", "Te", "Be", "Be", "Be", "Te", "Te", "Te", "Be", "Be", "Be", "Te", "Te", "Te", "Be", "Be", "Te", "Te", "Te", "Ta", "Ta", "Ta", "Ta", "Ta", "Ta", "Ta", "Ta", "Ta", "Ta", "Ta", "Ta", "Ta", "Ta", "Ta", "Ta", "Ta", "Ta", "Ta", "Ta", "Ta", "Ta", "Ta", "Ta"], "cartesian_positions_angstrom": [[-5.43, 4.82, -15.934], [-3.394, 6.73, -15.825], [-0.089, 2.069, -15.783], [-2.703, 3.39, -15.735], [-0.729, 5.377, -15.789], [1.931, 4.052, -15.753], [-4.989, 3.351, -13.653], [-2.745, 5.107, -13.578], [2.182, 2.312, -13.519], [0.196, 0.237, -13.507], [-0.273, 3.708, -13.437], [-2.209, 1.722, -13.434], [0.036, 1.93, -11.337], [-3.962, 6.272, -11.293], [-0.008, 5.429, -11.226], [-1.934, 5.945, -9.713], [2.037, 2.034, -9.732], [-2.038, 3.914, -8.517], [-5.959, 3.998, -8.472], [1.974, 4.042, -8.517], [-0.036, 4.001, -7.107], [3.962, 4.003, -7.082], [-3.936, 4.016, -7.036], [-4.004, 6.018, -5.652], [-0.005, 2.001, -5.67], [0.001, 5.998, -5.658], [-2.001, 2.001, -4.245], [-2.001, 6.004, -4.245], [2.001, 2.001, -4.245], [-2.001, 4.002, -2.83], [-6.004, 4.002, -2.83], [2.001, 4.002, -2.83], [0.0, 0.0, -1.415], [0.0, 4.002, -1.415], [-4.002, 4.002, -1.415], [0.0, 2.001, 0.0], [0.0, 6.004, 0.0], [-4.002, 6.004, 0.0], [-2.001, 6.004, 1.415], [2.001, 2.001, 1.415], [-2.001, 2.001, 1.415], [-6.004, 4.002, 2.83], [2.001, 4.002, 2.83], [-2.001, 4.002, 2.83], [0.0, 4.002, 4.245], [-4.002, 4.002, 4.245], [0.0, 0.0, 4.245], [0.027, 6.005, 5.653], [-4.017, 6.011, 5.649], [-0.015, 1.995, 5.668], [-1.99, 6.022, 7.025], [1.985, 1.995, 7.101], [-1.996, 2.009, 7.15], [-6.133, 4.008, 8.45], [-1.857, 4.057, 8.449], [1.908, 3.949, 8.58], [-3.99, 4.051, 9.376], [2.197, 3.709, 11.01], [-4.032, 2.329, 11.16], [-3.861, 6.012, 11.15], [-0.187, 1.779, 11.173], [1.76, 1.854, 13.252], [3.715, 3.816, 13.271], [1.118, 5.077, 13.295], [-1.802, 6.303, 13.315], [-3.75, 4.307, 13.328], [-1.019, 3.187, 13.42], [-5.991, 4.104, 15.531], [-3.99, 6.094, 15.556], [1.363, 3.436, 15.567], [-0.647, 1.449, 15.575], [-3.319, 2.732, 15.591], [-1.334, 4.751, 15.637], [-1.668, 6.427, 17.843], [1.022, 5.079, 17.875], [3.683, 3.783, 17.859], [-3.664, 4.423, 17.864], [-0.992, 3.089, 17.878], [1.681, 1.778, 17.858], [-1.348, 4.766, 20.158], [1.336, 3.429, 20.218], [-4.003, 6.102, 20.15], [-3.314, 2.744, 20.175], [-0.656, 1.409, 20.16], [-6.031, 4.117, 20.12]]}}, {"contact_face": "(110)", "contact_strains_percent": [3.5, 0.1], "area_angstrom2": 80.1, "formula": "Be39Ta60Te46", "electron_barrier_eV": 1.9, "hole_barrier_eV": 0.51, "interface_energy_J_per_m2": 1.2, "rough_electron_barriers_at_the_semiconductors_upper_and_lower_faces_from_the_field_in_its_middle_eV": [1.37, 2.43], "k_mesh": [6, 2, 1], "largest_force_eV_per_angstrom": 0.031, "relaxation_settled": true, "thickest_mixed_layer_angstrom": 0.0, "contact_atoms": 60, "contact_atoms_over_3.6_angstrom_from_the_semiconductors": 40, "structure_from_the_learned_potential": {"lattice_angstrom": [[4.002, 4.002, 0.0], [-12.007, 8.005, 0.0], [1.426, -2.176, 38.738]], "species": ["Ta", "Ta", "Ta", "Ta", "Ta", "Ta", "Ta", "Ta", "Ta", "Ta", "Ta", "Ta", "Ta", "Ta", "Ta", "Ta", "Ta", "Ta", "Ta", "Ta", "Be", "Te", "Te", "Te", "Te", "Te", "Be", "Be", "Be", "Te", "Te", "Te", "Te", "Te", "Be", "Be", "Be", "Be", "Be", "Te", "Te", "Te", "Te", "Te", "Be", "Be", "Be", "Be", "Be", "Te", "Te", "Te", "Te", "Te", "Be", "Be", "Be", "Be", "Be", "Te", "Te", "Te", "Te", "Te", "Be", "Be", "Be", "Be", "Be", "Te", "Te", "Te", "Te", "Te", "Be", "Be", "Be", "Be", "Be", "Te", "Te", "Te", "Te", "Te", "Be", "Be", "Be", "Be", "Be", "Te", "Te", "Te", "Te", "Te", "Be", "Be", "Be", "Be", "Te", "Te", "Te", "Te", "Te", "Te", "Be", "Ta", "Ta", "Ta", "Ta", "Ta", "Ta", "Ta", "Ta", "Ta", "Ta", "Ta", "Ta", "Ta", "Ta", "Ta", "Ta", "Ta", "Ta", "Ta", "Ta", "Ta", "Ta", "Ta", "Ta", "Ta", "Ta", "Ta", "Ta", "Ta", "Ta", "Ta", "Ta", "Ta", "Ta", "Ta", "Ta", "Ta", "Ta", "Ta", "Ta"], "cartesian_positions_angstrom": [[-6.309, 10.303, -15.664], [-1.48, 7.128, -15.655], [-9.554, 9.095, -15.619], [-7.078, 7.508, -15.635], [-2.321, 4.3, -15.593], [-4.702, 5.921, -15.608], [0.846, 5.476, -15.557], [3.283, 3.891, -15.56], [-3.911, 8.714, -15.589], [0.072, 2.693, -15.557], [-7.877, 9.592, -13.499], [-8.76, 6.956, -13.458], [-2.99, 6.583, -13.458], [-1.614, 2.096, -13.33], [-3.961, 3.795, -13.329], [1.722, 3.286, -13.288], [-0.729, 4.837, -13.301], [-5.444, 8.096, -13.316], [-11.132, 8.471, -13.278], [-6.328, 5.349, -13.286], [-1.582, 7.501, -11.218], [-4.421, 5.94, -11.257], [0.094, 2.463, -11.218], [-8.276, 10.88, -11.166], [0.453, 6.093, -11.12], [-8.284, 5.668, -11.089], [-9.884, 7.673, -10.915], [-6.285, 6.031, -9.527], [-1.832, 2.098, -9.351], [-2.006, 7.863, -8.634], [-9.964, 8.145, -8.543], [-6.115, 8.123, -8.509], [-1.951, 4.222, -8.438], [2.017, 3.994, -8.367], [-4.109, 7.94, -7.156], [-11.954, 8.008, -7.118], [-3.963, 3.992, -7.122], [-8.04, 8.002, -7.083], [0.006, 4.047, -6.997], [0.014, 2.0, -5.638], [-8.007, 5.962, -5.689], [-7.993, 10.01, -5.645], [-0.003, 6.048, -5.622], [-4.023, 5.988, -5.68], [-6.004, 10.006, -4.245], [-2.001, 6.004, -4.245], [-6.004, 6.004, -4.245], [2.001, 2.001, -4.245], [-2.001, 2.001, -4.245], [-10.006, 8.005, -2.83], [-2.001, 8.005, -2.83], [-6.004, 8.005, -2.83], [2.001, 4.002, -2.83], [-2.001, 4.002, -2.83], [-4.002, 8.005, -1.415], [0.0, 4.002, -1.415], [-4.002, 4.002, -1.415], [-8.005, 8.005, -1.415], [4.002, 4.002, -1.415], [-8.005, 6.004, 0.0], [0.0, 6.004, 0.0], [-4.002, 6.004, 0.0], [-8.005, 10.006, 0.0], [0.0, 2.001, 0.0], [-2.001, 6.004, 1.415], [2.001, 2.001, 1.415], [-2.001, 2.001, 1.415], [-6.004, 6.004, 1.415], [-6.004, 10.006, 1.415], [-2.001, 8.005, 2.83], [2.001, 4.002, 2.83], [-2.001, 4.002, 2.83], [-6.004, 8.005, 2.83], [-10.006, 8.005, 2.83], [0.0, 4.002, 4.245], [-8.005, 8.005, 4.245], [4.002, 4.002, 4.245], [-4.002, 4.002, 4.245], [-4.002, 8.005, 4.245], [0.003, 6.005, 5.66], [-8.003, 9.996, 5.676], [-0.014, 2.009, 5.635], [-4.001, 5.996, 5.675], [-7.994, 6.003, 5.683], [-1.987, 2.028, 7.031], [-10.044, 9.937, 7.03], [-1.997, 5.988, 7.054], [-5.998, 6.092, 7.116], [-5.99, 9.955, 7.124], [-9.958, 7.997, 8.47], [1.925, 4.038, 8.45], [-5.966, 3.989, 8.454], [-1.959, 3.986, 8.544], [-6.023, 7.995, 8.648], [-7.997, 11.911, 9.512], [-3.958, 7.809, 9.78], [-4.0, 3.991, 9.84], [0.024, 4.28, 9.939], [-4.021, 5.776, 11.451], [-0.338, 6.251, 11.467], [-8.604, 8.373, 11.725], [-8.039, 11.579, 11.884], [-7.55, 5.068, 11.904], [0.468, 2.934, 11.929], [-6.523, 7.45, 12.401], [-2.395, 6.571, 13.696], [-3.243, 3.76, 13.824], [-5.612, 5.392, 13.856], [-10.456, 8.545, 13.908], [-7.279, 9.672, 13.933], [-0.068, 4.932, 13.968], [2.284, 3.332, 14.024], [-0.983, 2.069, 14.061], [-4.904, 8.132, 14.099], [-8.147, 6.899, 14.137], [-0.854, 7.149, 16.085], [-4.032, 5.934, 16.132], [-1.703, 4.334, 16.155], [-8.893, 9.134, 16.229], [-8.088, 11.933, 16.233], [0.663, 2.711, 16.234], [-3.242, 8.722, 16.217], [-5.715, 10.315, 16.271], [1.476, 5.52, 16.254], [-6.488, 7.509, 16.306], [-10.507, 8.521, 18.547], [-7.302, 9.724, 18.548], [-0.897, 2.117, 18.543], [2.303, 3.314, 18.545], [-3.287, 3.735, 18.468], [-0.1, 4.925, 18.512], [-5.664, 5.325, 18.497], [-2.466, 6.535, 18.46], [-8.092, 6.924, 18.553], [-4.869, 8.12, 18.538], [-8.11, 11.92, 20.859], [-8.901, 9.12, 20.857], [1.514, 5.531, 20.823], [0.711, 2.713, 20.844], [-0.883, 7.133, 20.801], [-1.684, 4.326, 20.796], [-3.28, 8.726, 20.809], [-4.063, 5.923, 20.796], [-5.706, 10.329, 20.845], [-6.487, 7.52, 20.821]]}, "structure_relaxed_in_r2scan": {"lattice_angstrom": [[4.002, 4.002, 0.0], [-12.007, 8.005, 0.0], [1.439, -2.156, 38.738]], "species": ["Ta", "Ta", "Ta", "Ta", "Ta", "Ta", "Ta", "Ta", "Ta", "Ta", "Ta", "Ta", "Ta", "Ta", "Ta", "Ta", "Ta", "Ta", "Ta", "Ta", "Be", "Te", "Te", "Te", "Te", "Te", "Be", "Be", "Be", "Te", "Te", "Te", "Te", "Te", "Be", "Be", "Be", "Be", "Be", "Te", "Te", "Te", "Te", "Te", "Be", "Be", "Be", "Be", "Be", "Te", "Te", "Te", "Te", "Te", "Be", "Be", "Be", "Be", "Be", "Te", "Te", "Te", "Te", "Te", "Be", "Be", "Be", "Be", "Be", "Te", "Te", "Te", "Te", "Te", "Be", "Be", "Be", "Be", "Be", "Te", "Te", "Te", "Te", "Te", "Be", "Be", "Be", "Be", "Be", "Te", "Te", "Te", "Te", "Te", "Be", "Be", "Be", "Be", "Te", "Te", "Te", "Te", "Te", "Te", "Be", "Ta", "Ta", "Ta", "Ta", "Ta", "Ta", "Ta", "Ta", "Ta", "Ta", "Ta", "Ta", "Ta", "Ta", "Ta", "Ta", "Ta", "Ta", "Ta", "Ta", "Ta", "Ta", "Ta", "Ta", "Ta", "Ta", "Ta", "Ta", "Ta", "Ta", "Ta", "Ta", "Ta", "Ta", "Ta", "Ta", "Ta", "Ta", "Ta", "Ta"], "cartesian_positions_angstrom": [[-6.334, 10.294, -15.661], [-1.482, 7.162, -15.68], [-9.558, 9.099, -15.609], [-7.108, 7.515, -15.612], [-2.324, 4.328, -15.606], [-4.726, 5.944, -15.646], [0.842, 5.49, -15.596], [3.263, 3.91, -15.564], [-3.919, 8.718, -15.58], [0.053, 2.694, -15.587], [-7.931, 9.604, -13.447], [-8.783, 6.966, -13.431], [-2.976, 6.588, -13.496], [-1.651, 2.11, -13.35], [-3.994, 3.8, -13.319], [1.736, 3.311, -13.295], [-0.746, 4.845, -13.292], [-5.489, 8.116, -13.289], [-11.138, 8.491, -13.265], [-6.33, 5.358, -13.295], [-1.668, 7.521, -11.237], [-4.4, 5.967, -11.259], [0.045, 2.546, -11.23], [-8.317, 10.997, -11.15], [0.459, 6.101, -11.127], [-8.281, 5.645, -11.083], [-9.829, 7.74, -11.001], [-6.233, 6.01, -9.526], [-1.791, 2.085, -9.374], [-2.001, 7.859, -8.619], [-9.96, 8.167, -8.591], [-6.105, 8.091, -8.487], [-1.958, 4.191, -8.418], [2.006, 4.014, -8.322], [-4.099, 7.944, -7.131], [-11.951, 8.015, -7.1], [-3.97, 3.982, -7.103], [-8.045, 8.003, -7.089], [-0.01, 4.038, -6.97], [0.02, 1.997, -5.628], [-8.012, 5.971, -5.687], [-7.992, 10.01, -5.653], [-0.006, 6.04, -5.614], [-4.02, 5.986, -5.673], [-6.004, 10.006, -4.245], [-2.001, 6.004, -4.245], [-6.004, 6.004, -4.245], [2.001, 2.001, -4.245], [-2.001, 2.001, -4.245], [-10.006, 8.005, -2.83], [-2.001, 8.005, -2.83], [-6.004, 8.005, -2.83], [2.001, 4.002, -2.83], [-2.001, 4.002, -2.83], [-4.002, 8.005, -1.415], [0.0, 4.002, -1.415], [-4.002, 4.002, -1.415], [-8.005, 8.005, -1.415], [4.002, 4.002, -1.415], [-8.005, 6.004, 0.0], [0.0, 6.004, 0.0], [-4.002, 6.004, 0.0], [-8.005, 10.006, 0.0], [0.0, 2.001, 0.0], [-2.001, 6.004, 1.415], [2.001, 2.001, 1.415], [-2.001, 2.001, 1.415], [-6.004, 6.004, 1.415], [-6.004, 10.006, 1.415], [-2.001, 8.005, 2.83], [2.001, 4.002, 2.83], [-2.001, 4.002, 2.83], [-6.004, 8.005, 2.83], [-10.006, 8.005, 2.83], [0.0, 4.002, 4.245], [-8.005, 8.005, 4.245], [4.002, 4.002, 4.245], [-4.002, 4.002, 4.245], [-4.002, 8.005, 4.245], [0.003, 6.003, 5.662], [-8.001, 9.992, 5.679], [-0.009, 2.007, 5.638], [-4.004, 5.993, 5.673], [-7.998, 6.005, 5.68], [-1.984, 2.025, 7.028], [-10.039, 9.926, 7.029], [-1.997, 5.984, 7.053], [-6.001, 6.082, 7.106], [-5.99, 9.952, 7.115], [-9.96, 7.988, 8.473], [1.928, 4.039, 8.452], [-5.979, 3.982, 8.449], [-1.964, 3.975, 8.55], [-6.019, 7.991, 8.632], [-8.002, 11.926, 9.528], [-3.958, 7.797, 9.784], [-4.011, 3.966, 9.832], [0.019, 4.268, 9.937], [-4.063, 5.742, 11.43], [-0.376, 6.238, 11.458], [-8.459, 8.442, 11.743], [-8.052, 11.728, 11.929], [-7.568, 4.956, 11.98], [0.564, 2.939, 11.946], [-6.344, 7.464, 12.352], [-2.421, 6.568, 13.671], [-3.233, 3.773, 13.763], [-5.579, 5.412, 13.901], [-10.372, 8.584, 13.943], [-7.242, 9.762, 13.948], [-0.111, 4.942, 13.949], [2.3, 3.365, 14.07], [-1.006, 2.096, 14.021], [-4.912, 8.185, 14.206], [-8.072, 6.941, 14.114], [-0.88, 7.193, 16.073], [-4.042, 5.965, 16.168], [-1.713, 4.387, 16.146], [-8.885, 9.206, 16.243], [-8.089, 11.983, 16.278], [0.661, 2.753, 16.259], [-3.22, 8.75, 16.308], [-5.682, 10.367, 16.295], [1.464, 5.569, 16.237], [-6.496, 7.539, 16.352], [-10.515, 8.574, 18.541], [-7.287, 9.785, 18.54], [-0.906, 2.167, 18.531], [2.297, 3.374, 18.554], [-3.272, 3.792, 18.445], [-0.107, 4.992, 18.501], [-5.654, 5.338, 18.532], [-2.494, 6.568, 18.459], [-8.082, 6.959, 18.585], [-4.885, 8.148, 18.561], [-8.111, 11.963, 20.877], [-8.903, 9.156, 20.856], [1.516, 5.602, 20.827], [0.7, 2.745, 20.854], [-0.895, 7.171, 20.804], [-1.67, 4.402, 20.794], [-3.282, 8.743, 20.846], [-4.101, 5.937, 20.85], [-5.71, 10.366, 20.887], [-6.493, 7.564, 20.826]]}}, {"contact_face": "(211)", "contact_strains_percent": [4.2, -4.3], "area_angstrom2": 80.1, "formula": "Be40Ta59Te47", "electron_barrier_eV": 2.46, "hole_barrier_eV": -0.05, "interface_energy_J_per_m2": 1.14, "rough_electron_barriers_at_the_semiconductors_upper_and_lower_faces_from_the_field_in_its_middle_eV": [2.36, 2.55], "k_mesh": [4, 4, 1], "largest_force_eV_per_angstrom": 0.068, "relaxation_settled": true, "thickest_mixed_layer_angstrom": 0.8, "contact_atoms": 59, "contact_atoms_over_3.6_angstrom_from_the_semiconductors": 32, "structure_from_the_learned_potential": {"lattice_angstrom": [[4.002, 8.005, 0.0], [-8.005, 4.002, 0.0], [-4.954, -1.13, 40.08]], "species": ["Ta", "Ta", "Ta", "Ta", "Ta", "Ta", "Ta", "Ta", "Ta", "Ta", "Ta", "Ta", "Be", "Ta", "Te", "Ta", "Ta", "Ta", "Be", "Te", "Te", "Te", "Te", "Te", "Be", "Be", "Be", "Te", "Te", "Te", "Te", "Te", "Be", "Be", "Be", "Be", "Be", "Te", "Te", "Te", "Te", "Te", "Be", "Be", "Be", "Be", "Be", "Te", "Te", "Te", "Te", "Te", "Be", "Be", "Be", "Be", "Be", "Te", "Te", "Te", "Te", "Te", "Be", "Be", "Be", "Be", "Be", "Te", "Te", "Te", "Te", "Te", "Be", "Be", "Be", "Be", "Be", "Te", "Te", "Te", "Te", "Te", "Be", "Be", "Be", "Be", "Be", "Te", "Te", "Te", "Te", "Te", "Be", "Be", "Be", "Te", "Te", "Te", "Te", "Te", "Te", "Ta", "Be", "Be", "Ta", "Ta", "Ta", "Ta", "Ta", "Ta", "Ta", "Ta", "Ta", "Ta", "Ta", "Ta", "Ta", "Ta", "Ta", "Ta", "Ta", "Ta", "Ta", "Ta", "Ta", "Ta", "Ta", "Ta", "Ta", "Ta", "Ta", "Ta", "Ta", "Ta", "Ta", "Ta", "Ta", "Ta", "Ta", "Ta", "Ta", "Ta", "Ta", "Ta", "Ta", "Ta"], "cartesian_positions_angstrom": [[-0.846, 5.934, -16.57], [-6.126, 5.314, -16.496], [0.485, 8.647, -16.44], [-4.753, 8.038, -16.417], [-3.466, 10.719, -16.326], [-2.154, 3.292, -16.34], [0.78, 4.158, -15.162], [2.075, 6.804, -15.118], [-0.532, 1.474, -15.094], [-3.136, 6.196, -14.938], [-1.947, 8.862, -14.962], [-4.573, 3.472, -14.935], [-0.476, 6.873, -14.326], [1.047, 9.306, -13.882], [-5.785, 6.008, -13.798], [-1.581, 4.167, -13.753], [-4.511, 8.879, -13.698], [-3.37, 11.48, -13.542], [-2.228, 7.551, -12.93], [0.806, 5.574, -12.69], [-1.116, 10.092, -12.408], [-0.91, 1.813, -12.16], [-2.948, 5.668, -11.697], [-4.171, 10.016, -11.11], [-2.242, 10.026, -9.674], [-2.096, 5.953, -9.5], [2.2, 6.034, -9.341], [-5.965, 4.074, -8.608], [-6.056, 7.882, -8.548], [1.954, 8.164, -8.519], [-1.951, 8.023, -8.424], [-1.962, 3.894, -8.492], [-3.985, 12.006, -7.163], [-4.007, 3.992, -7.138], [-4.104, 8.01, -7.073], [0.015, 4.01, -7.065], [0.09, 8.01, -6.998], [0.001, 10.029, -5.638], [-4.009, 5.992, -5.666], [-4.004, 10.02, -5.667], [0.007, 1.984, -5.658], [0.004, 5.998, -5.632], [2.001, 6.004, -4.245], [-2.001, 2.001, -4.245], [-2.001, 6.004, -4.245], [-2.001, 10.006, -4.245], [-6.004, 6.004, -4.245], [2.001, 8.005, -2.83], [-2.001, 4.002, -2.83], [-2.001, 8.005, -2.83], [-6.004, 4.002, -2.83], [-6.004, 8.005, -2.83], [-4.002, 8.005, -1.415], [0.0, 0.0, -1.415], [0.0, 4.002, -1.415], [0.0, 8.005, -1.415], [-4.002, 4.002, -1.415], [-4.002, 10.006, 0.0], [0.0, 2.001, 0.0], [0.0, 6.004, 0.0], [0.0, 10.006, 0.0], [-4.002, 6.004, 0.0], [-2.001, 6.004, 1.415], [-2.001, 10.006, 1.415], [-6.004, 6.004, 1.415], [2.001, 6.004, 1.415], [-2.001, 2.001, 1.415], [-2.001, 8.005, 2.83], [-6.004, 4.002, 2.83], [-6.004, 8.005, 2.83], [2.001, 8.005, 2.83], [-2.001, 4.002, 2.83], [0.0, 4.002, 4.245], [0.0, 8.005, 4.245], [-4.002, 4.002, 4.245], [-4.002, 8.005, 4.245], [4.002, 8.005, 4.245], [0.007, 6.011, 5.663], [0.009, 9.999, 5.662], [-3.996, 6.007, 5.651], [-4.022, 9.994, 5.655], [-0.005, 2.004, 5.638], [-6.002, 6.093, 7.027], [-2.021, 9.894, 7.057], [-2.01, 6.043, 7.087], [-1.98, 1.982, 7.113], [2.0, 6.009, 7.149], [-6.082, 4.004, 8.408], [-1.852, 4.03, 8.481], [1.874, 3.967, 8.561], [1.934, 8.019, 8.557], [-1.873, 7.986, 8.591], [-3.951, 3.822, 9.312], [-4.007, 8.344, 9.372], [3.929, 7.912, 9.82], [-4.269, 9.921, 11.282], [-0.196, 1.745, 11.559], [-3.865, 3.309, 11.646], [-0.666, 5.168, 12.661], [0.746, 8.001, 12.704], [-4.816, 6.693, 12.889], [-6.257, 4.101, 12.889], [-2.101, 2.229, 13.26], [-3.164, 9.642, 13.323], [2.077, 5.568, 13.987], [0.535, 2.887, 14.058], [-3.152, 4.681, 14.065], [-1.841, 7.465, 14.142], [3.333, 8.204, 14.138], [-0.624, 10.144, 14.169], [-5.713, 4.986, 15.406], [-4.344, 7.713, 15.446], [0.947, 8.261, 15.539], [-0.369, 5.58, 15.531], [-3.042, 10.366, 15.56], [-1.746, 2.9, 15.631], [1.191, 3.725, 16.783], [2.488, 6.381, 16.788], [-2.828, 5.73, 16.786], [-1.496, 8.366, 16.798], [-0.155, 1.045, 16.832], [-4.186, 3.055, 16.842], [-2.618, 11.175, 18.222], [1.399, 9.166, 18.242], [-3.948, 8.51, 18.193], [0.07, 6.498, 18.221], [-5.277, 5.838, 18.156], [-1.257, 3.849, 18.256], [-1.084, 9.245, 19.559], [2.951, 7.25, 19.582], [-2.41, 6.576, 19.559], [1.613, 4.588, 19.579], [-3.732, 3.918, 19.559], [0.283, 1.93, 19.573], [0.498, 7.351, 20.906], [-3.538, 9.337, 20.955], [-0.836, 4.688, 20.956], [-4.865, 6.676, 20.932], [-2.158, 2.012, 20.949], [-6.209, 3.989, 20.886], [2.018, 5.477, 22.365], [-1.966, 7.413, 22.276], [0.708, 2.79, 22.319], [-3.31, 4.759, 22.276], [3.384, 8.123, 22.365], [-0.638, 10.088, 22.268]]}, "structure_relaxed_in_r2scan": {"lattice_angstrom": [[4.002, 8.005, 0.0], [-8.005, 4.002, 0.0], [-4.944, -1.079, 40.039]], "species": ["Ta", "Ta", "Ta", "Ta", "Ta", "Ta", "Ta", "Ta", "Ta", "Ta", "Ta", "Ta", "Be", "Ta", "Te", "Ta", "Ta", "Ta", "Be", "Te", "Te", "Te", "Te", "Te", "Be", "Be", "Be", "Te", "Te", "Te", "Te", "Te", "Be", "Be", "Be", "Be", "Be", "Te", "Te", "Te", "Te", "Te", "Be", "Be", "Be", "Be", "Be", "Te", "Te", "Te", "Te", "Te", "Be", "Be", "Be", "Be", "Be", "Te", "Te", "Te", "Te", "Te", "Be", "Be", "Be", "Be", "Be", "Te", "Te", "Te", "Te", "Te", "Be", "Be", "Be", "Be", "Be", "Te", "Te", "Te", "Te", "Te", "Be", "Be", "Be", "Be", "Be", "Te", "Te", "Te", "Te", "Te", "Be", "Be", "Be", "Te", "Te", "Te", "Te", "Te", "Te", "Ta", "Be", "Be", "Ta", "Ta", "Ta", "Ta", "Ta", "Ta", "Ta", "Ta", "Ta", "Ta", "Ta", "Ta", "Ta", "Ta", "Ta", "Ta", "Ta", "Ta", "Ta", "Ta", "Ta", "Ta", "Ta", "Ta", "Ta", "Ta", "Ta", "Ta", "Ta", "Ta", "Ta", "Ta", "Ta", "Ta", "Ta", "Ta", "Ta", "Ta", "Ta", "Ta", "Ta", "Ta"], "cartesian_positions_angstrom": [[-0.831, 5.934, -16.576], [-6.122, 5.302, -16.514], [0.536, 8.645, -16.479], [-4.744, 8.025, -16.439], [-3.447, 10.689, -16.388], [-2.129, 3.312, -16.367], [0.795, 4.164, -15.183], [2.114, 6.79, -15.126], [-0.525, 1.475, -15.116], [-3.139, 6.192, -14.962], [-1.904, 8.855, -14.988], [-4.541, 3.479, -14.978], [-0.416, 6.879, -14.357], [1.049, 9.278, -13.892], [-5.811, 5.984, -13.796], [-1.567, 4.172, -13.772], [-4.403, 8.863, -13.693], [-3.435, 11.421, -13.576], [-2.083, 7.543, -12.945], [0.831, 5.589, -12.701], [-1.094, 10.117, -12.44], [-0.956, 1.872, -12.141], [-2.927, 5.699, -11.741], [-4.168, 10.012, -11.104], [-2.301, 10.014, -9.586], [-2.138, 5.967, -9.475], [2.215, 6.046, -9.296], [-5.987, 4.074, -8.587], [-6.047, 7.884, -8.547], [1.946, 8.174, -8.506], [-1.964, 8.017, -8.39], [-1.984, 3.895, -8.508], [-3.996, 12.016, -7.136], [-4.023, 3.989, -7.12], [-4.114, 8.011, -7.042], [0.008, 4.016, -7.074], [0.087, 8.01, -6.981], [-0.001, 10.028, -5.636], [-4.012, 5.993, -5.665], [-4.008, 10.024, -5.663], [0.003, 1.996, -5.664], [0.003, 5.996, -5.635], [2.001, 6.004, -4.245], [-2.001, 2.001, -4.245], [-2.001, 6.004, -4.245], [-2.001, 10.006, -4.245], [-6.004, 6.004, -4.245], [2.001, 8.005, -2.83], [-2.001, 4.002, -2.83], [-2.001, 8.005, -2.83], [-6.004, 4.002, -2.83], [-6.004, 8.005, -2.83], [-4.002, 8.005, -1.415], [0.0, 0.0, -1.415], [0.0, 4.002, -1.415], [0.0, 8.005, -1.415], [-4.002, 4.002, -1.415], [-4.002, 10.006, 0.0], [0.0, 2.001, 0.0], [0.0, 6.004, 0.0], [0.0, 10.006, 0.0], [-4.002, 6.004, 0.0], [-2.001, 6.004, 1.415], [-2.001, 10.006, 1.415], [-6.004, 6.004, 1.415], [2.001, 6.004, 1.415], [-2.001, 2.001, 1.415], [-2.001, 8.005, 2.83], [-6.004, 4.002, 2.83], [-6.004, 8.005, 2.83], [2.001, 8.005, 2.83], [-2.001, 4.002, 2.83], [0.0, 4.002, 4.245], [0.0, 8.005, 4.245], [-4.002, 4.002, 4.245], [-4.002, 8.005, 4.245], [4.002, 8.005, 4.245], [0.013, 6.011, 5.672], [0.016, 9.996, 5.667], [-3.989, 6.009, 5.655], [-4.021, 9.992, 5.66], [-0.002, 2.009, 5.643], [-5.996, 6.106, 7.016], [-2.011, 9.886, 7.03], [-2.001, 6.04, 7.079], [-1.971, 1.985, 7.103], [2.004, 6.006, 7.139], [-6.08, 4.002, 8.381], [-1.837, 4.031, 8.492], [1.884, 3.967, 8.578], [1.95, 8.017, 8.563], [-1.849, 7.99, 8.587], [-3.952, 3.825, 9.26], [-3.984, 8.343, 9.335], [3.964, 7.894, 9.774], [-4.263, 9.917, 11.291], [-0.184, 1.712, 11.58], [-3.918, 3.354, 11.649], [-0.651, 5.14, 12.677], [0.734, 8.023, 12.681], [-4.876, 6.646, 12.894], [-6.356, 3.943, 12.847], [-2.135, 2.19, 13.3], [-3.254, 9.501, 13.368], [2.067, 5.549, 14.042], [0.515, 2.857, 14.077], [-3.163, 4.675, 14.07], [-1.803, 7.437, 14.193], [3.326, 8.181, 14.155], [-0.648, 10.136, 14.181], [-5.72, 4.974, 15.395], [-4.35, 7.662, 15.438], [0.951, 8.277, 15.532], [-0.37, 5.573, 15.565], [-3.051, 10.34, 15.55], [-1.749, 2.91, 15.649], [1.192, 3.725, 16.784], [2.486, 6.366, 16.814], [-2.832, 5.724, 16.8], [-1.49, 8.357, 16.848], [-0.144, 1.043, 16.853], [-4.196, 3.056, 16.862], [-2.631, 11.161, 18.196], [1.39, 9.155, 18.267], [-3.965, 8.488, 18.165], [0.075, 6.488, 18.266], [-5.293, 5.839, 18.153], [-1.265, 3.832, 18.27], [-1.081, 9.268, 19.536], [2.955, 7.263, 19.572], [-2.418, 6.602, 19.525], [1.628, 4.602, 19.574], [-3.73, 3.937, 19.525], [0.279, 1.934, 19.565], [0.514, 7.384, 20.891], [-3.532, 9.378, 20.907], [-0.826, 4.733, 20.921], [-4.855, 6.714, 20.888], [-2.154, 2.062, 20.903], [-6.197, 4.036, 20.847], [2.048, 5.513, 22.32], [-1.946, 7.475, 22.214], [0.713, 2.823, 22.282], [-3.287, 4.807, 22.215], [3.398, 8.162, 22.313], [-0.638, 10.132, 22.208]]}}, {"contact_face": "(211)", "contact_strains_percent": [3.8, -1.1], "area_angstrom2": 96.1, "formula": "Be47Ta65Te56", "electron_barrier_eV": 2.23, "hole_barrier_eV": 0.18, "interface_energy_J_per_m2": 1.3, "rough_electron_barriers_at_the_semiconductors_upper_and_lower_faces_from_the_field_in_its_middle_eV": [2.55, 1.9], "k_mesh": [6, 2, 1], "largest_force_eV_per_angstrom": 0.069, "relaxation_settled": true, "thickest_mixed_layer_angstrom": 0.6, "contact_atoms": 65, "contact_atoms_over_3.6_angstrom_from_the_semiconductors": 36, "structure_from_the_learned_potential": {"lattice_angstrom": [[4.002, 4.002, 0.0], [-12.007, 12.007, 0.0], [0.73, 2.636, 38.482]], "species": ["Ta", "Ta", "Ta", "Ta", "Ta", "Ta", "Ta", "Ta", "Ta", "Ta", "Ta", "Ta", "Ta", "Ta", "Ta", "Ta", "Ta", "Ta", "Ta", "Te", "Te", "Te", "Te", "Te", "Te", "Be", "Be", "Be", "Be", "Be", "Te", "Te", "Te", "Te", "Te", "Te", "Be", "Be", "Be", "Be", "Be", "Be", "Te", "Te", "Te", "Te", "Te", "Te", "Be", "Be", "Be", "Be", "Be", "Be", "Te", "Te", "Te", "Te", "Te", "Te", "Be", "Be", "Be", "Be", "Be", "Be", "Te", "Te", "Te", "Te", "Te", "Te", "Be", "Be", "Be", "Be", "Be", "Be", "Te", "Te", "Te", "Te", "Te", "Te", "Be", "Be", "Be", "Be", "Be", "Be", "Te", "Te", "Te", "Te", "Te", "Te", "Be", "Be", "Be", "Be", "Be", "Be", "Te", "Te", "Te", "Te", "Te", "Te", "Be", "Be", "Be", "Be", "Te", "Te", "Te", "Te", "Te", "Te", "Be", "Te", "Ta", "Ta", "Ta", "Ta", "Te", "Be", "Ta", "Ta", "Ta", "Ta", "Ta", "Ta", "Ta", "Ta", "Ta", "Ta", "Ta", "Ta", "Ta", "Ta", "Ta", "Ta", "Ta", "Ta", "Ta", "Ta", "Ta", "Ta", "Ta", "Ta", "Ta", "Ta", "Ta", "Ta", "Ta", "Ta", "Ta", "Ta", "Ta", "Ta", "Ta", "Ta", "Ta", "Ta", "Ta", "Ta", "Ta", "Ta"], "cartesian_positions_angstrom": [[1.331, 5.768, -15.351], [-1.552, 6.32, -15.144], [-7.225, 7.438, -15.266], [-6.105, 12.02, -15.324], [0.152, 1.192, -15.294], [-8.965, 12.606, -15.332], [-4.384, 6.836, -15.113], [-4.71, 9.414, -14.048], [-7.576, 9.896, -14.058], [-10.441, 10.453, -14.067], [2.686, 3.155, -14.032], [-1.907, 8.781, -13.756], [-0.207, 3.702, -13.85], [-3.077, 4.183, -13.776], [2.043, 5.689, -12.854], [-6.271, 7.422, -12.767], [-10.774, 12.936, -12.848], [-5.22, 11.893, -12.738], [-8.053, 12.359, -12.767], [-0.795, 6.17, -12.328], [-4.247, 5.819, -11.466], [-8.018, 14.79, -11.514], [-4.112, 9.685, -11.296], [0.03, 2.691, -11.121], [-7.945, 9.981, -11.184], [-9.742, 11.788, -10.734], [-2.18, 6.033, -10.094], [-2.057, 9.89, -9.872], [-1.662, 2.094, -9.572], [-6.064, 9.972, -9.616], [-2.058, 4.155, -8.512], [-2.059, 7.91, -8.53], [2.048, 4.04, -8.544], [-5.984, 12.056, -8.53], [-6.041, 7.872, -8.443], [-9.957, 12.096, -8.445], [0.068, 4.077, -7.103], [0.028, 0.019, -7.113], [-7.96, 11.997, -7.106], [-0.04, 8.004, -7.076], [-4.039, 7.954, -7.044], [-4.083, 11.972, -7.048], [-7.995, 9.988, -5.655], [-7.993, 14.019, -5.663], [-4.018, 5.974, -5.651], [-4.004, 9.964, -5.657], [0.001, 2.046, -5.688], [-0.001, 6.031, -5.666], [-2.001, 10.006, -4.245], [-6.004, 10.006, -4.245], [2.001, 6.004, -4.245], [-2.001, 6.004, -4.245], [-6.004, 14.008, -4.245], [2.001, 2.001, -4.245], [-6.004, 8.005, -2.83], [-6.004, 12.007, -2.83], [-2.001, 4.002, -2.83], [-2.001, 8.005, -2.83], [-10.006, 12.007, -2.83], [2.001, 4.002, -2.83], [0.0, 8.005, -1.415], [-4.002, 8.005, -1.415], [4.002, 4.002, -1.415], [0.0, 4.002, -1.415], [-4.002, 12.007, -1.415], [-8.005, 12.007, -1.415], [-4.002, 6.004, 0.0], [-4.002, 10.006, 0.0], [0.0, 2.001, 0.0], [0.0, 6.004, 0.0], [-8.005, 10.006, 0.0], [-8.005, 14.008, 0.0], [2.001, 6.004, 1.415], [-2.001, 6.004, 1.415], [-6.004, 14.008, 1.415], [2.001, 2.001, 1.415], [-2.001, 10.006, 1.415], [-6.004, 10.006, 1.415], [-2.001, 4.002, 2.83], [-2.001, 8.005, 2.83], [-10.006, 12.007, 2.83], [2.001, 4.002, 2.83], [-6.004, 8.005, 2.83], [-6.004, 12.007, 2.83], [4.002, 4.002, 4.245], [0.0, 4.002, 4.245], [-4.002, 12.007, 4.245], [-8.005, 12.007, 4.245], [0.0, 8.005, 4.245], [-4.002, 8.005, 4.245], [-0.017, 1.986, 5.647], [-0.037, 6.015, 5.694], [-8.013, 10.013, 5.621], [-8.001, 14.0, 5.62], [-3.979, 5.994, 5.691], [-3.976, 10.015, 5.649], [-6.014, 10.124, 7.021], [-1.972, 9.942, 7.116], [-9.995, 13.869, 7.013], [-6.005, 13.99, 7.05], [-2.023, 2.069, 7.089], [-2.024, 6.021, 7.233], [-6.002, 8.087, 8.405], [1.974, 3.892, 8.381], [-6.132, 12.063, 8.489], [-9.876, 11.936, 8.508], [-1.978, 8.057, 8.686], [-2.056, 3.962, 8.613], [-4.072, 11.734, 9.473], [0.045, 0.181, 9.397], [-4.05, 8.673, 9.624], [-0.001, 3.742, 9.783], [-4.045, 10.339, 11.353], [0.346, 5.583, 11.281], [0.103, 1.709, 11.277], [-7.662, 10.664, 12.706], [-7.146, 14.276, 12.676], [-3.051, 4.437, 12.859], [0.46, 3.745, 12.844], [-2.738, 7.729, 13.547], [-1.666, 1.747, 13.685], [1.152, 1.195, 13.799], [-0.461, 6.139, 13.898], [-5.176, 11.983, 13.83], [-6.29, 7.472, 14.131], [-8.051, 12.556, 14.329], [-9.531, 10.504, 15.063], [-8.409, 15.126, 15.068], [-4.816, 4.89, 15.211], [-6.638, 10.077, 15.227], [0.848, 3.673, 15.209], [-1.986, 4.163, 15.324], [-3.875, 9.434, 15.389], [-9.817, 13.021, 16.366], [-2.413, 6.772, 16.451], [-0.689, 1.58, 16.417], [-8.164, 7.938, 16.513], [0.423, 6.188, 16.506], [-6.934, 12.503, 16.575], [-5.289, 7.308, 16.74], [-8.49, 10.398, 17.813], [-5.605, 9.833, 17.917], [-7.342, 14.99, 17.762], [-1.024, 4.097, 17.902], [1.832, 3.522, 17.83], [-3.898, 4.703, 17.847], [-2.76, 9.208, 17.887], [-5.98, 12.331, 19.212], [-7.115, 7.723, 19.252], [-8.854, 12.912, 19.11], [1.438, 6.037, 19.177], [0.291, 1.46, 19.14], [-1.409, 6.61, 19.223], [-4.244, 7.153, 19.332], [-7.473, 10.229, 20.511], [-4.615, 9.634, 20.618], [-10.346, 10.84, 20.464], [-0.071, 3.981, 20.509], [2.792, 3.391, 20.477], [-2.947, 4.545, 20.548], [-1.793, 9.074, 20.627], [-4.993, 12.147, 21.813], [-6.115, 7.527, 22.005], [-7.876, 12.746, 21.767], [-1.601, 1.887, 21.815], [1.267, 1.321, 21.796], [-0.434, 6.514, 21.921], [-3.283, 7.001, 22.065]]}, "structure_relaxed_in_r2scan": {"lattice_angstrom": [[4.002, 4.002, 0.0], [-12.007, 12.007, 0.0], [0.718, 2.619, 38.426]], "species": ["Ta", "Ta", "Ta", "Ta", "Ta", "Ta", "Ta", "Ta", "Ta", "Ta", "Ta", "Ta", "Ta", "Ta", "Ta", "Ta", "Ta", "Ta", "Ta", "Te", "Te", "Te", "Te", "Te", "Te", "Be", "Be", "Be", "Be", "Be", "Te", "Te", "Te", "Te", "Te", "Te", "Be", "Be", "Be", "Be", "Be", "Be", "Te", "Te", "Te", "Te", "Te", "Te", "Be", "Be", "Be", "Be", "Be", "Be", "Te", "Te", "Te", "Te", "Te", "Te", "Be", "Be", "Be", "Be", "Be", "Be", "Te", "Te", "Te", "Te", "Te", "Te", "Be", "Be", "Be", "Be", "Be", "Be", "Te", "Te", "Te", "Te", "Te", "Te", "Be", "Be", "Be", "Be", "Be", "Be", "Te", "Te", "Te", "Te", "Te", "Te", "Be", "Be", "Be", "Be", "Be", "Be", "Te", "Te", "Te", "Te", "Te", "Te", "Be", "Be", "Be", "Be", "Te", "Te", "Te", "Te", "Te", "Te", "Be", "Te", "Ta", "Ta", "Ta", "Ta", "Te", "Be", "Ta", "Ta", "Ta", "Ta", "Ta", "Ta", "Ta", "Ta", "Ta", "Ta", "Ta", "Ta", "Ta", "Ta", "Ta", "Ta", "Ta", "Ta", "Ta", "Ta", "Ta", "Ta", "Ta", "Ta", "Ta", "Ta", "Ta", "Ta", "Ta", "Ta", "Ta", "Ta", "Ta", "Ta", "Ta", "Ta", "Ta", "Ta", "Ta", "Ta", "Ta", "Ta"], "cartesian_positions_angstrom": [[1.353, 5.779, -15.388], [-1.486, 6.349, -15.191], [-7.208, 7.42, -15.238], [-6.095, 12.014, -15.319], [0.226, 1.229, -15.308], [-8.943, 12.633, -15.356], [-4.338, 6.838, -15.07], [-4.682, 9.393, -14.015], [-7.555, 9.861, -14.054], [-10.388, 10.457, -14.038], [2.698, 3.151, -14.078], [-1.866, 8.737, -13.749], [-0.198, 3.722, -13.879], [-3.048, 4.213, -13.784], [2.058, 5.663, -12.862], [-6.21, 7.375, -12.754], [-10.747, 12.951, -12.836], [-5.245, 11.863, -12.757], [-8.074, 12.312, -12.738], [-0.745, 6.195, -12.319], [-4.212, 5.766, -11.434], [-8.044, 14.769, -11.547], [-4.112, 9.667, -11.253], [0.017, 2.732, -11.147], [-7.957, 9.965, -11.164], [-9.742, 11.738, -10.743], [-2.15, 6.049, -10.06], [-2.052, 9.905, -9.843], [-1.703, 2.116, -9.6], [-6.049, 9.962, -9.624], [-2.045, 4.153, -8.503], [-2.045, 7.926, -8.509], [2.045, 4.062, -8.541], [-6.005, 12.036, -8.515], [-6.046, 7.881, -8.434], [-9.966, 12.118, -8.459], [0.076, 4.068, -7.089], [0.033, 0.029, -7.111], [-7.976, 11.992, -7.097], [-0.027, 8.01, -7.059], [-4.036, 7.954, -7.037], [-4.1, 11.968, -7.04], [-8.003, 9.989, -5.658], [-7.999, 14.021, -5.674], [-4.015, 5.98, -5.645], [-4.007, 9.965, -5.653], [0.003, 2.042, -5.685], [0.003, 6.026, -5.663], [-2.001, 10.006, -4.245], [-6.004, 10.006, -4.245], [2.001, 6.004, -4.245], [-2.001, 6.004, -4.245], [-6.004, 14.008, -4.245], [2.001, 2.001, -4.245], [-6.004, 8.005, -2.83], [-6.004, 12.007, -2.83], [-2.001, 4.002, -2.83], [-2.001, 8.005, -2.83], [-10.006, 12.007, -2.83], [2.001, 4.002, -2.83], [0.0, 8.005, -1.415], [-4.002, 8.005, -1.415], [4.002, 4.002, -1.415], [0.0, 4.002, -1.415], [-4.002, 12.007, -1.415], [-8.005, 12.007, -1.415], [-4.002, 6.004, 0.0], [-4.002, 10.006, 0.0], [0.0, 2.001, 0.0], [0.0, 6.004, 0.0], [-8.005, 10.006, 0.0], [-8.005, 14.008, 0.0], [2.001, 6.004, 1.415], [-2.001, 6.004, 1.415], [-6.004, 14.008, 1.415], [2.001, 2.001, 1.415], [-2.001, 10.006, 1.415], [-6.004, 10.006, 1.415], [-2.001, 4.002, 2.83], [-2.001, 8.005, 2.83], [-10.006, 12.007, 2.83], [2.001, 4.002, 2.83], [-6.004, 8.005, 2.83], [-6.004, 12.007, 2.83], [4.002, 4.002, 4.245], [0.0, 4.002, 4.245], [-4.002, 12.007, 4.245], [-8.005, 12.007, 4.245], [0.0, 8.005, 4.245], [-4.002, 8.005, 4.245], [-0.02, 1.989, 5.639], [-0.037, 6.02, 5.699], [-8.01, 10.018, 5.628], [-7.999, 13.999, 5.622], [-3.985, 5.99, 5.698], [-3.985, 10.014, 5.652], [-6.013, 10.126, 7.02], [-1.986, 9.938, 7.101], [-10.003, 13.867, 6.993], [-6.004, 14.002, 7.046], [-2.015, 2.078, 7.071], [-2.027, 6.028, 7.222], [-6.011, 8.08, 8.402], [1.975, 3.898, 8.353], [-6.135, 12.072, 8.487], [-9.881, 11.955, 8.509], [-1.982, 8.055, 8.683], [-2.038, 3.956, 8.63], [-4.076, 11.772, 9.47], [0.023, 0.163, 9.393], [-4.062, 8.632, 9.609], [0.035, 3.755, 9.754], [-4.09, 10.353, 11.345], [0.473, 5.53, 11.39], [0.208, 1.709, 11.262], [-7.679, 10.677, 12.685], [-7.183, 14.296, 12.656], [-2.84, 4.463, 12.726], [-0.274, 3.763, 12.963], [-2.676, 7.766, 13.514], [-1.627, 1.625, 13.692], [1.197, 1.238, 13.802], [-0.427, 6.219, 13.915], [-5.186, 11.986, 13.837], [-6.215, 7.496, 14.066], [-8.002, 12.538, 14.317], [-9.544, 10.505, 15.066], [-8.426, 15.087, 15.076], [-4.757, 4.952, 15.187], [-6.62, 10.073, 15.203], [0.827, 3.631, 15.191], [-1.969, 4.174, 15.279], [-3.859, 9.463, 15.331], [-9.815, 12.97, 16.39], [-2.391, 6.781, 16.44], [-0.677, 1.558, 16.438], [-8.14, 7.943, 16.492], [0.449, 6.152, 16.485], [-6.911, 12.481, 16.56], [-5.258, 7.33, 16.709], [-8.453, 10.368, 17.799], [-5.574, 9.851, 17.872], [-7.317, 14.959, 17.784], [-1.04, 4.089, 17.863], [1.827, 3.481, 17.796], [-3.902, 4.691, 17.817], [-2.772, 9.21, 17.865], [-5.949, 12.339, 19.205], [-7.101, 7.748, 19.232], [-8.831, 12.861, 19.079], [1.434, 6.039, 19.113], [0.306, 1.444, 19.101], [-1.405, 6.617, 19.204], [-4.24, 7.19, 19.293], [-7.436, 10.22, 20.494], [-4.595, 9.642, 20.562], [-10.335, 10.841, 20.484], [-0.046, 3.99, 20.454], [2.815, 3.413, 20.439], [-2.951, 4.548, 20.491], [-1.79, 9.111, 20.553], [-4.965, 12.12, 21.778], [-6.099, 7.529, 21.961], [-7.847, 12.732, 21.718], [-1.599, 1.879, 21.754], [1.278, 1.338, 21.739], [-0.42, 6.521, 21.855], [-3.262, 7.052, 21.978]]}}], "notes_on_the_results": {"notes": ["in cells 1, 2, 3 and 4 the two interfaces together are rich in the semiconductor's anions, as the search could choose among a face's endings and add atoms; a real contact with fewer to draw on could have another barrier", "at hole barriers under 0.00 eV the Fermi level is inside r²SCAN's own valence band, whose holes may hold the barrier up", "the search could add or remove atoms at the chemical potentials given, as if from a reservoir, and the interface energy includes what that gained; had the two crystals been their only source, with pure elements left over, the same cells would give 1.51 J/m², or less if those elements reacted in turn"]}, "run_times": ["structure search with the learned potential PET-MAD, 7 runs (85 to 168 atoms): 477 to 842 s each on 16 vCPUs (AMD EPYC).", "r²SCAN relaxation in our DFT code, 4 runs (85 to 168 atoms): 79 to 744 s each on 16 vCPUs (AMD EPYC, Intel Xeon).", "r²SCAN single point in our DFT code (85 atoms): 884 s on 16 vCPUs (Intel Xeon).", "r²SCAN single point in our DFT code (145 atoms): 319 s on 16 vCPUs (Intel Xeon).", "r²SCAN single point in our DFT code, 2 runs (146 to 168 atoms): 116 to 208 s each on 60 vCPUs (AMD EPYC)."]}